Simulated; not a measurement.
{"formula": "SrMgSnSe4", "space_group": "Fdd2", "property": "band gap", "method": {"name": "HSE06, without phonons or spin–orbit coupling, but for the values that name the coupling", "program": "dft", "known_error": "In our tests on 150 semiconductors to which it gave 1 to 4 eV, HSE06 missed the measured gap by 0.3 eV on average, and was up to about 1 eV too narrow in ionic ones."}, "notes": ["The change that spin–orbit coupling makes to the gap is from HSE06 made self-consistent with it.", "In our tests on 16 gaps under 4 eV, HSE06 with the coupling was 0.2 eV narrower than measured on average, and it can be 1 eV narrower in an ionic crystal."], "values": {"band_gap_eV": 2.85, "gap_type": "direct", "valence_top_at": "Γ", "conduction_bottom_at": "Γ", "least_direct_gap_eV": 2.85, "band_gap_with_spin_orbit_eV": 2.75, "least_direct_gap_with_spin_orbit_eV": 2.75}, "measured": ["Measured on MgSrSnSe4 (orthorhombic): band gap 1.8 eV."], "structure": {"cell": {"a": 21.787, "b": 21.918, "c": 13.425}, "sites": [["Sr", "8a", 0, 0, 0], ["Sr", "8a", 0, 0, 0.496], ["Sr", "16b", 0.0018, 0.2473, 0.9976], ["Mg", "16b", 0.0732, 0.3745, 0.283], ["Mg", "16b", 0.1126, 0.3764, 0.7501], ["Sn", "16b", 0.0693, 0.1252, 0.2067], ["Sn", "16b", 0.1151, 0.1246, 0.7473], ["Se", "16b", 0.0319, 0.1232, 0.8767], ["Se", "16b", 0.0328, 0.3758, 0.6137], ["Se", "16b", 0.037, 0.3743, 0.1026], ["Se", "16b", 0.0389, 0.1268, 0.3875], ["Se", "16b", 0.1231, 0.2147, 0.6286], ["Se", "16b", 0.1236, 0.0365, 0.6249], ["Se", "16b", 0.124, 0.0348, 0.1288], ["Se", "16b", 0.1241, 0.2146, 0.1257]], "relaxed_in": "r²SCAN+rVV10", "starting_structure": "a measured one from the Crystallography Open Database"}, "ground_state": {"method": "r²SCAN+rVV10", "program": "dft", "energy_above_hull_meV_per_atom": 4, "band_gap_eV": 2.4, "band_gap_with_spin_orbit_eV": 2.31, "magnetic_order": "none"}, "run_times": {"this_property": ["HSE06 single point with band energies (56 atoms, 4 k-points, bands at 3 k-points): 5.9 min on 32 vCPUs (Intel Xeon).", "HSE06 single point (56 atoms, 4 k-points): 82 s on 32 vCPUs (Intel Xeon).", "HSE06+SOC single point (56 atoms, 4 k-points): 13 min on 32 vCPUs (Intel Xeon).", "Together these used 11 vCPU-hours."]}}